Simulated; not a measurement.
{"material": "amorphous Si₈₄La₁₆ oxynitride with 79% N", "family": "silicate glasses and oxynitrides", "design": {"base": "Si", "second": "La", "second_percent": 16, "third": null, "third_percent": 0, "fourth": null, "fourth_percent": 0, "nitrogen": 79}, "nominal_atomic_percent": {"La": 6.73, "N": 45.76, "O": 12.16, "Si": 35.35}, "method": "One cell of this glass, which learned potentials quenched from the melt and DFT then relaxed. One cell's values scatter about the glass's. Springs kept the hot anions from pairing. So fast a quench leaves more disorder than a real glass has, and the composition may really crystallise or unmix. VASP then calculated the cells in r²SCAN+rVV10 at one k-point, without spin. A cell counts as relaxed if no force is over 0.15 eV/Å. A learned potential proposes how the ions follow a strain or a field, and directions in which it slides are pinned. That can leave one cell's modulus a fifth too high. The moduli are Voigt's averages, an upper bound. Neighbours are counted within 1.32 times the cation's usual distance to its three nearest anions, and their means are over the cations. The mean bond length averages each kind of bond's median. The formation energy is from the elements' crystals and molecules, whose runs had their own cutoff and k-meshes, with no correction. The electrons' responses are plain r²SCAN's. The spectrum is of independent electrons on a finer mesh, with the empty bands raised by HSE06's shift. Tauc's line is fitted where α is 30,000 to 200,000 per cm, and no gap is given where it ends well below the cells' lowest transitions. The index is at 633 nm, from ε∞ in a finite field, with that spectrum's dispersion.", "check_against_measurements": {"summary": "Against measurements on dense films and bulk glasses of oxides and oxynitrides, this method's mean error, and its root-mean-square error in a change, were: density 1% low and 5% (45 cases); Young's modulus 18% low and 21% (29 cases); index 1% high and 3% (34 cases); dielectric constant κ 3% low and 37% (76 cases); Tauc gap 13% low and 23% (31 cases, and 1 with no value). Over amorphous materials of all sorts, they were 1% high and 2% for 50 bond lengths, and 1% high and 13% for 53 coordination numbers. No formation energy or thermal conductivity was compared.", "properties": {"density": {"bar": "met", "least_change_taken_as_resolved": "12%"}, "Young's modulus": {"bar": "missed, with an error in a change of 21% (23% among films), against a bar of 11% and 64% for predicting no change", "least_change_taken_as_resolved": "26%"}, "refractive index": {"bar": "missed, with an error in a change of 4.1% among films, against a bar of 3.5% and 19% for predicting no change", "least_change_taken_as_resolved": "7%"}, "dielectric constant κ": {"bar": "missed, with an error in a change of 37% (45% among films), against a bar of 15% and 90% for predicting no change", "least_change_taken_as_resolved": "45%"}, "Tauc gap": {"bar": "missed, with an error in a change of 23%, against a bar of 9% and 39% for predicting no change", "least_change_taken_as_resolved": "26%"}, "mean bond length": {"bar": "missed, with an error in a change of 2.7% among films, against a bar of 2% and 22% for predicting no change", "least_change_taken_as_resolved": "4%"}, "mean coordination number": {"bar": "missed, with an error in a change of 13% (15% among films), against a bar of 10% and 69% for predicting no change", "least_change_taken_as_resolved": "17%"}}}, "atoms_in_the_cell": {"La": 7, "N": 47, "O": 12, "Si": 36}, "density_g_per_cm3": 3.803, "youngs_modulus_gpa": 172.982, "mean_coordination": 4.465, "mean_bond_length_angstrom": 1.948, "formation_energy_ev_per_atom": -1.578, "static_dielectric_constant": 12.424, "refractive_index": 2.05, "tauc_gap_ev": 4.568, "bulk_modulus_gpa": 124.498, "shear_modulus_gpa": 68.187, "electronic_dielectric_constant": 4.085, "hse06_gap_between_levels_at_gamma_ev": 4.238, "failures": [], "structure_from_the_learned_potential": {"cubic_cell_side_angstrom": 10.74, "positions_angstrom": {"La": [[2.931, 6.077, 0.988], [2.144, 9.285, 4.448], [10.428, 10.259, 1.484], [8.275, 7.981, 7.597], [0.216, 4.075, 6.939], [5.985, 10.197, 5.734], [7.113, 3.127, 5.581]], "N": [[7.028, 0.711, 9.909], [8.849, 4.803, 1.145], [4.343, 2.156, 8.869], [1.86, 0.699, 2.344], [3.444, 8.103, 9.386], [2.806, 3.561, 6.782], [1.39, 2.433, 8.795], [1.863, 3.822, 3.178], [6.089, 6.611, 3.447], [2.932, 2.43, 0.428], [4.394, 4.767, 2.209], [1.447, 10.369, 8.974], [3.265, 10.021, 0.409], [4.231, 4.797, 9.825], [0.91, 8.537, 0.155], [0.306, 6.578, 5.722], [7.593, 10.2, 1.621], [10.464, 7.813, 8.324], [3.722, 2.279, 3.665], [6.78, 1.249, 7.41], [9.809, 4.728, 9.029], [9.207, 0.474, 3.522], [8.23, 7.623, 1.732], [0.019, 6.059, 2.698], [7.55, 8.779, 4.097], [7.823, 2.947, 9.409], [6.466, 1.08, 3.861], [7.108, 4.079, 3.345], [9.632, 0.894, 8.266], [4.746, 0.645, 1.712], [9.884, 3.277, 3.156], [7.959, 2.134, 1.548], [9.473, 2.008, 5.81], [0.174, 1.429, 0.072], [10.408, 8.665, 3.871], [0.58, 10.46, 6.25], [6.939, 6.649, 6.062], [0.749, 4.228, 0.647], [4.569, 4.615, 4.743], [5.871, 9.159, 10.536], [4.339, 6.16, 7.327], [4.643, 8.12, 5.21], [2.232, 8.49, 6.967], [5.408, 8.762, 2.358], [8.866, 9.123, 10.055], [8.684, 9.971, 6.091], [5.847, 8.267, 7.804]], "O": [[2.885, 0.753, 7.045], [10.048, 6.606, 0.104], [5.471, 4.057, 7.273], [0.918, 1.739, 4.494], [5.675, 2.879, 0.348], [4.741, 10.403, 8.451], [6.897, 5.458, 8.911], [8.811, 6.347, 4.266], [1.768, 6.233, 7.945], [4.113, 10.606, 4.329], [3.219, 7.426, 2.992], [8.421, 4.275, 7.024]], "Si": [[10.043, 1.891, 4.233], [9.28, 6.426, 1.669], [4.823, 1.002, 3.377], [8.203, 4.416, 8.614], [3.047, 7.244, 7.936], [3.569, 3.962, 3.454], [7.671, 0.835, 2.671], [5.588, 1.022, 8.621], [10.066, 4.904, 10.634], [4.741, 7.702, 3.547], [2.194, 9.255, 10.084], [0.371, 0.992, 9.192], [2.892, 2.226, 7.834], [9.823, 0.445, 6.563], [7.13, 2.261, 0.079], [1.81, 10.224, 7.321], [0.392, 4.35, 2.513], [4.111, 4.495, 6.371], [7.372, 7.038, 4.502], [4.283, 3.149, 10.293], [5.304, 5.124, 8.564], [5.719, 4.999, 3.285], [10.276, 8.117, 9.957], [2.05, 2.025, 3.378], [5.438, 7.283, 6.462], [8.365, 3.642, 2.323], [10.352, 6.956, 4.21], [5.01, 8.912, 9.088], [8.045, 1.44, 8.575], [4.851, 9.765, 1.102], [0.783, 7.366, 7.127], [7.47, 9.848, 10.656], [3.101, 0.842, 1.176], [9.077, 9.601, 4.464], [7.164, 8.671, 2.399], [1.302, 2.702, 10.621]]}}, "structure_relaxed_by_dft": {"cubic_cell_side_angstrom": 10.735, "positions_angstrom": {"La": [[2.91, 6.099, 0.956], [2.17, 9.263, 4.46], [10.431, 10.234, 1.505], [8.227, 7.84, 7.651], [0.244, 4.07, 6.933], [6.027, 10.15, 5.738], [7.112, 3.127, 5.578]], "N": [[7.025, 0.72, 9.906], [8.837, 4.802, 1.129], [4.327, 2.164, 8.879], [1.858, 0.689, 2.369], [3.448, 8.098, 9.394], [2.794, 3.559, 6.78], [1.387, 2.431, 8.81], [1.856, 3.818, 3.193], [6.092, 6.62, 3.424], [2.93, 2.438, 0.443], [4.389, 4.78, 2.203], [1.431, 10.354, 8.973], [3.268, 10.033, 0.402], [4.226, 4.805, 9.82], [0.926, 8.506, 0.149], [0.385, 6.567, 5.686], [7.613, 10.198, 1.613], [10.439, 7.8, 8.294], [3.725, 2.279, 3.663], [6.766, 1.246, 7.403], [9.809, 4.735, 9.01], [9.213, 0.471, 3.53], [8.227, 7.611, 1.704], [10.734, 6.058, 2.693], [7.558, 8.775, 4.075], [7.82, 2.958, 9.396], [6.487, 1.088, 3.87], [7.114, 4.091, 3.348], [9.622, 0.891, 8.273], [4.746, 0.647, 1.724], [9.875, 3.28, 3.169], [7.966, 2.136, 1.542], [9.45, 1.992, 5.823], [0.187, 1.413, 0.094], [10.42, 8.674, 3.871], [0.564, 10.433, 6.253], [6.887, 6.663, 6.033], [0.736, 4.218, 0.65], [4.566, 4.611, 4.736], [5.883, 9.159, 10.517], [4.313, 6.145, 7.323], [4.572, 8.088, 5.181], [2.233, 8.487, 6.99], [5.42, 8.768, 2.34], [8.881, 9.127, 10.042], [8.665, 9.933, 6.103], [5.81, 8.257, 7.774]], "O": [[2.863, 0.763, 7.049], [10.05, 6.598, 0.082], [5.464, 4.048, 7.27], [0.919, 1.762, 4.534], [5.678, 2.89, 0.355], [4.732, 10.404, 8.453], [6.897, 5.483, 8.883], [8.833, 6.383, 4.341], [1.755, 6.228, 7.966], [4.145, 10.603, 4.349], [3.221, 7.452, 2.924], [8.414, 4.302, 7.009]], "Si": [[10.038, 1.887, 4.249], [9.282, 6.423, 1.645], [4.839, 1.009, 3.39], [8.204, 4.42, 8.606], [3.042, 7.239, 7.951], [3.565, 3.96, 3.438], [7.682, 0.836, 2.67], [5.57, 1.033, 8.619], [10.06, 4.893, 10.618], [4.74, 7.708, 3.517], [2.2, 9.255, 10.083], [0.362, 0.983, 9.204], [2.882, 2.229, 7.841], [9.801, 0.419, 6.577], [7.13, 2.271, 0.076], [1.799, 10.22, 7.322], [0.394, 4.349, 2.511], [4.103, 4.487, 6.36], [7.369, 7.046, 4.49], [4.279, 3.162, 10.306], [5.294, 5.128, 8.558], [5.717, 5.006, 3.272], [10.288, 8.117, 9.934], [2.049, 2.017, 3.406], [5.384, 7.275, 6.435], [8.36, 3.645, 2.319], [10.376, 6.966, 4.204], [5.008, 8.909, 9.074], [8.035, 1.448, 8.565], [4.858, 9.774, 1.089], [0.787, 7.368, 7.109], [7.481, 9.849, 10.643], [3.1, 0.851, 1.194], [9.079, 9.592, 4.473], [7.173, 8.667, 2.38], [1.303, 2.698, 10.625]]}}, "run_times": ["melt and quench on the learned potential PET-MAD-S 1.6 (with VASP's single points, to correct its pressure), 6 runs (100 to 102 atoms): 5,254 to 9,557 s each on 4 vCPUs (AMD EPYC).", "r²SCAN+rVV10 relaxation in VASP, 6 runs (100 to 102 atoms): 404 to 835 s each on 16 vCPUs (AMD EPYC, Intel Xeon).", "r²SCAN response to a field in VASP, 4 runs (100 to 102 atoms): 798 to 1,902 s each on 16 vCPUs (AMD EPYC, Intel Xeon).", "r²SCAN+rVV10 force constants in VASP, 4 runs (100 to 102 atoms): 422 to 592 s each on 16 vCPUs (AMD EPYC, Intel Xeon).", "r²SCAN+rVV10 elastic constants in VASP, 6 runs (100 to 102 atoms): 659 to 1,304 s each on 16 vCPUs (AMD EPYC, Intel Xeon).", "HSE06 levels in VASP, 4 runs (100 to 102 atoms): 105 to 202 s each on 16 vCPUs (AMD EPYC, Intel Xeon).", "r²SCAN optical spectrum in VASP, 4 runs (100 to 102 atoms): 656 to 993 s each on 16 vCPUs (AMD EPYC)."]}